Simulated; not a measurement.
{"material": "amorphous Si₉₁Al₉ oxide", "family": "silicate glasses and oxynitrides", "design": {"base": "Si", "second": "Al", "second_percent": 9, "third": null, "third_percent": 0, "fourth": null, "fourth_percent": 0, "nitrogen": 0}, "nominal_atomic_percent": {"Al": 3.05, "O": 66.16, "Si": 30.8}, "method": "One cell of this glass, which learned potentials quenched from the melt and DFT then relaxed. One cell's values scatter about the glass's. Springs kept the hot anions from pairing. So fast a quench leaves more disorder than a real glass has, and the composition may really crystallise or unmix. VASP then calculated the cells in r²SCAN+rVV10 at one k-point, without spin. A cell counts as relaxed if no force is over 0.15 eV/Å. A learned potential proposes how the ions follow a strain or a field, and directions in which it slides are pinned. That can leave one cell's modulus a fifth too high. The moduli are Voigt's averages, an upper bound. Neighbours are counted within 1.32 times the cation's usual distance to its three nearest anions, and their means are over the cations. The mean bond length averages each kind of bond's median. The formation energy is from the elements' crystals and molecules, whose runs had their own cutoff and k-meshes, with no correction. The electrons' responses are plain r²SCAN's. The spectrum is of independent electrons on a finer mesh, with the empty bands raised by HSE06's shift. Tauc's line is fitted where α is 30,000 to 200,000 per cm, and no gap is given where it ends well below the cells' lowest transitions. The index is at 633 nm, from ε∞ in a finite field, with that spectrum's dispersion.", "check_against_measurements": {"summary": "Against measurements on dense films and bulk glasses of oxides and oxynitrides, this method's mean error, and its root-mean-square error in a change, were: density 1% low and 5% (45 cases); Young's modulus 18% low and 21% (29 cases); index 1% high and 3% (34 cases); dielectric constant κ 3% low and 37% (76 cases); Tauc gap 13% low and 23% (31 cases, and 1 with no value). Over amorphous materials of all sorts, they were 1% high and 2% for 50 bond lengths, and 1% high and 13% for 53 coordination numbers. No formation energy or thermal conductivity was compared.", "properties": {"density": {"bar": "met", "least_change_taken_as_resolved": "12%"}, "Young's modulus": {"bar": "missed, with an error in a change of 21% (23% among films), against a bar of 11% and 64% for predicting no change", "least_change_taken_as_resolved": "26%"}, "refractive index": {"bar": "missed, with an error in a change of 4.1% among films, against a bar of 3.5% and 19% for predicting no change", "least_change_taken_as_resolved": "7%"}, "dielectric constant κ": {"bar": "missed, with an error in a change of 37% (45% among films), against a bar of 15% and 90% for predicting no change", "least_change_taken_as_resolved": "45%"}, "Tauc gap": {"bar": "missed, with an error in a change of 23%, against a bar of 9% and 39% for predicting no change", "least_change_taken_as_resolved": "26%"}, "mean bond length": {"bar": "missed, with an error in a change of 2.7% among films, against a bar of 2% and 22% for predicting no change", "least_change_taken_as_resolved": "4%"}, "mean coordination number": {"bar": "missed, with an error in a change of 13% (15% among films), against a bar of 10% and 69% for predicting no change", "least_change_taken_as_resolved": "17%"}}}, "atoms_in_the_cell": {"Al": 4, "O": 68, "Si": 31}, "density_g_per_cm3": 2.255, "youngs_modulus_gpa": 71.345, "mean_coordination": 4.0, "mean_bond_length_angstrom": 1.628, "formation_energy_ev_per_atom": -3.001, "static_dielectric_constant": 3.964, "refractive_index": 1.473, "tauc_gap_ev": 7.565, "bulk_modulus_gpa": 39.686, "shear_modulus_gpa": 29.718, "electronic_dielectric_constant": 2.147, "hse06_gap_between_levels_at_gamma_ev": 6.819, "failures": [], "structure_from_the_learned_potential": {"cubic_cell_side_angstrom": 11.499, "positions_angstrom": {"Al": [[10.713, 0.341, 8.712], [1.278, 6.437, 6.057], [9.999, 4.878, 0.668], [10.971, 5.85, 7.967]], "O": [[0.136, 6.726, 9.272], [10.876, 4.697, 2.106], [2.275, 0.12, 6.433], [0.727, 8.104, 0.01], [10.023, 8.566, 10.134], [8.328, 4.497, 0.756], [7.681, 9.576, 10.893], [4.61, 1.718, 3.684], [10.226, 6.402, 11.488], [4.449, 0.413, 8.073], [6.726, 1.287, 5.2], [9.192, 8.173, 4.66], [0.726, 4.973, 6.992], [10.783, 3.689, 10.816], [10.629, 2.889, 4.008], [6.048, 7.584, 10.16], [5.257, 10.119, 10.031], [11.17, 0.285, 7.072], [1.307, 4.581, 3.889], [9.916, 4.579, 8.385], [4.924, 8.606, 4.095], [5.632, 0.557, 1.539], [9.223, 10.758, 9.103], [8.007, 11.339, 6.914], [5.875, 3.744, 4.832], [3.394, 9.799, 8.07], [1.327, 10.597, 0.609], [9.184, 9.948, 2.57], [5.175, 5.59, 6.538], [6.998, 2.415, 2.845], [8.17, 3.463, 9.894], [3.144, 4.133, 7.429], [0.81, 8.945, 2.577], [6.575, 2.607, 0.242], [10.166, 1.933, 9.048], [2.47, 9.413, 4.602], [1.209, 3.385, 9.072], [3.173, 1.423, 1.436], [4.518, 10.619, 5.643], [1.203, 2.432, 6.609], [0.39, 10.929, 9.594], [5.136, 7.189, 1.923], [2.629, 6.325, 2.203], [2.951, 11.391, 10.263], [2.754, 6.683, 6.912], [3.882, 10.817, 3.001], [9.949, 10.723, 0.218], [4.401, 5.924, 8.926], [10.97, 7.034, 6.542], [3.312, 3.861, 2.311], [3.743, 5.327, 4.423], [0.883, 1.469, 10.98], [9.279, 0.784, 4.769], [10.517, 0.671, 2.456], [8.184, 0.682, 1.286], [1.248, 7.118, 4.491], [3.017, 8.606, 1.098], [9.49, 9.122, 7.053], [6.182, 6.277, 4.186], [7.57, 10.302, 4.584], [7.181, 9.241, 8.388], [11.458, 9.244, 5.156], [0.994, 2.6, 2.26], [3.946, 6.42, 11.344], [6.148, 5.01, 10.723], [0.464, 0.761, 4.664], [1.984, 3.617, 0.091], [7.262, 8.278, 2.917]], "Si": [[9.239, 9.865, 10.565], [8.333, 9.173, 3.695], [1.389, 11.435, 10.727], [7.896, 0.203, 5.34], [6.047, 2.313, 4.153], [1.609, 3.67, 7.526], [2.386, 2.834, 1.48], [6.872, 1.592, 1.449], [5.263, 5.219, 4.983], [5.868, 7.583, 3.292], [11.072, 7.406, 10.612], [10.597, 1.263, 3.968], [3.646, 10.996, 6.944], [3.668, 7.132, 1.254], [6.495, 9.093, 9.878], [2.72, 5.071, 3.219], [0.879, 0.876, 6.227], [0.849, 3.029, 10.597], [7.291, 3.955, 11.174], [8.42, 10.068, 7.783], [9.447, 11.264, 1.669], [1.448, 9.058, 1.084], [1.124, 8.675, 4.142], [4.028, 10.794, 9.236], [3.97, 9.873, 4.308], [0.153, 3.734, 3.079], [4.287, 0.753, 2.41], [10.278, 8.386, 5.851], [9.702, 3.396, 9.431], [3.838, 5.633, 7.46], [5.164, 6.218, 10.296]]}}, "structure_relaxed_by_dft": {"cubic_cell_side_angstrom": 11.502, "positions_angstrom": {"Al": [[10.717, 0.339, 8.713], [1.269, 6.445, 6.061], [9.999, 4.877, 0.673], [10.974, 5.857, 7.966]], "O": [[0.147, 6.735, 9.266], [10.885, 4.695, 2.104], [2.284, 0.124, 6.441], [0.722, 8.099, 0.022], [10.031, 8.569, 10.142], [8.329, 4.492, 0.764], [7.693, 9.582, 10.901], [4.602, 1.702, 3.684], [10.23, 6.387, 11.468], [4.456, 0.413, 8.081], [6.732, 1.293, 5.199], [9.199, 8.182, 4.649], [0.726, 4.979, 6.993], [10.783, 3.684, 10.827], [10.641, 2.89, 4.02], [6.049, 7.591, 10.173], [5.26, 10.125, 10.043], [11.18, 0.296, 7.076], [1.313, 4.581, 3.897], [9.934, 4.579, 8.396], [4.928, 8.597, 4.101], [5.632, 0.547, 1.541], [9.233, 10.757, 9.101], [8.014, 11.345, 6.915], [5.851, 3.742, 4.826], [3.401, 9.8, 8.076], [1.32, 10.597, 0.61], [9.198, 9.955, 2.558], [5.172, 5.601, 6.534], [6.983, 2.414, 2.84], [8.172, 3.473, 9.904], [3.147, 4.142, 7.439], [0.81, 8.958, 2.585], [6.57, 2.604, 0.237], [10.157, 1.923, 9.065], [2.474, 9.406, 4.615], [1.201, 3.386, 9.073], [3.17, 1.413, 1.435], [4.526, 10.621, 5.645], [1.214, 2.438, 6.606], [0.388, 10.927, 9.594], [5.127, 7.178, 1.929], [2.616, 6.321, 2.193], [2.947, 11.396, 10.264], [2.747, 6.69, 6.916], [3.881, 10.802, 3.0], [9.959, 10.747, 0.206], [4.412, 5.936, 8.924], [10.972, 7.04, 6.543], [3.319, 3.859, 2.315], [3.747, 5.349, 4.413], [0.877, 1.467, 10.98], [9.292, 0.778, 4.772], [10.526, 0.682, 2.454], [8.191, 0.692, 1.287], [1.24, 7.121, 4.494], [3.015, 8.611, 1.109], [9.483, 9.122, 7.054], [6.196, 6.277, 4.185], [7.577, 10.313, 4.571], [7.179, 9.248, 8.398], [11.46, 9.258, 5.164], [1.0, 2.602, 2.269], [3.938, 6.426, 11.343], [6.145, 5.017, 10.736], [0.476, 0.759, 4.662], [1.985, 3.61, 0.093], [7.263, 8.286, 2.906]], "Si": [[9.251, 9.874, 10.566], [8.34, 9.181, 3.681], [1.386, 11.434, 10.73], [7.901, 0.208, 5.339], [6.036, 2.309, 4.152], [1.609, 3.675, 7.528], [2.391, 2.828, 1.485], [6.869, 1.587, 1.445], [5.265, 5.227, 4.979], [5.875, 7.582, 3.289], [11.081, 7.406, 10.611], [10.608, 1.263, 3.971], [3.656, 10.999, 6.949], [3.662, 7.133, 1.254], [6.5, 9.1, 9.893], [2.72, 5.074, 3.217], [0.89, 0.879, 6.226], [0.845, 3.029, 10.602], [7.286, 3.957, 11.183], [8.419, 10.073, 7.787], [9.459, 11.277, 1.663], [1.445, 9.062, 1.09], [1.122, 8.682, 4.149], [4.032, 10.798, 9.244], [3.974, 9.865, 4.313], [0.155, 3.737, 3.086], [4.282, 0.735, 2.408], [10.278, 8.393, 5.851], [9.704, 3.394, 9.44], [3.84, 5.645, 7.462], [5.162, 6.225, 10.302]]}}, "run_times": ["melt and quench on the learned potential PET-MAD-S 1.6 (with VASP's single points, to correct its pressure), 6 runs (98 to 103 atoms): 4,566 to 10,377 s each on 4 vCPUs (AMD EPYC).", "r²SCAN+rVV10 relaxation in VASP, 6 runs (98 to 103 atoms): 283 to 410 s each on 16 vCPUs (AMD EPYC).", "r²SCAN response to a field in VASP, 4 runs (98 to 103 atoms): 972 to 3,811 s each on 16 vCPUs (AMD EPYC).", "r²SCAN response to a field in VASP (again, by damped steps, as the Born charges had missed their sum rule), 4 runs (98 to 103 atoms): 1,854 to 3,002 s each on 16 vCPUs (AMD EPYC).", "r²SCAN+rVV10 force constants in VASP, 4 runs (98 to 103 atoms): 431 to 641 s each on 16 vCPUs (AMD EPYC, Intel Xeon).", "r²SCAN+rVV10 elastic constants in VASP, 6 runs (98 to 103 atoms): 645 to 1,342 s each on 16 vCPUs (AMD EPYC).", "HSE06 levels in VASP, 4 runs (98 to 103 atoms): 143 to 332 s each on 16 vCPUs (AMD EPYC).", "r²SCAN optical spectrum in VASP, 4 runs (98 to 103 atoms): 437 to 675 s each on 16 vCPUs (AMD EPYC)."]}